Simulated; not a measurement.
{"formula": "CrNiPt", "space_group": "Imm2", "property": "Bader charges", "method": {"name": "r²SCAN, with Bader's analysis of the density", "program": "our DFT code", "known_error": "In our tests on over 100 crystals, our DFT code's and VASP's mean charges of an element differed by 0.01 e in the median, and by about 0.3 e at most, in perchlorates, where our DFT code's match a calculation with all the electrons."}, "notes": ["A Bader charge is not an oxidation state: in a salt it's usually smaller, and in an alloy it also counts how the atoms share the space.", "Our own script averages the atoms' charges, and gives any maximum of the density on a bond between two like atoms of a non-metal or metalloid to those atoms.", "Electrons between the atoms, as in an electride, count as an atom's unless the density has a maximum there.", "The values leave out spin–orbit coupling.", "The remaining notes are on the crystal's structure and ground state.", "r²SCAN puts the magnetic metals Cr, Fe and Co too low in energy beside many of their compounds, so one that has been made can seem unstable, most of all where that element is among its competing phases.", "A non-collinear magnetic order, of which none was calculated, may be lower.", "r²SCAN can give a metal moments that are too large, or that the real one lacks, and can choose the wrong order.", "r²SCAN's large moments on Cr made several metals' volumes over 5% too large in our tests."], "caution": "The crystal's structure or ground state is in some doubt; see the notes after the results.", "values": {"mean_charges_e": {"Cr": 0.95, "Ni": -0.05, "Pt": -0.9}, "mean_basin_volumes_Å3": {"Cr": 9.9, "Ni": 11.4, "Pt": 17.7}}, "structure": {"cell": {"a": 2.686, "b": 3.656, "c": 7.935}, "sites": [["Cr", "2a", 0, 0, 0], ["Ni", "2a", 0, 0, 0.3399], ["Pt", "2a", 0, 0, 0.6722]], "relaxed_in": "r²SCAN", "starting_structure": "a calculated one from the Alexandria database"}, "ground_state": {"method": "r²SCAN", "program": "our DFT code", "energy_above_hull_meV_per_atom": 104, "magnetic_order": "antiferromagnetic"}, "notes_on_the_results": {"notes": ["The remaining notes are on the crystal's structure and ground state.", "In its magnetic order, a distortion strains the crystal by up to 0.3%, which is averaged out in the structure that is given."]}, "run_times": {"this_property": ["Our DFT code, r²SCAN single point with Bader charges (6 atoms, 1,323 k-points, spin-polarised): 42 s on 16 vCPUs (AMD EPYC)."]}}